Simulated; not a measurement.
{"formula": "CaP2O6", "space_group": "Cc", "property": "Raman spectrum", "method": {"name": "harmonic modes at Γ, from force constants, Born charges and Raman tensors by perturbation theory in r²SCAN, with Placzek's formula for a powder's areas at 532 nm and 300 K, off resonance", "program": "The DFT code, with our own scripts for the modes, their symmetries and their areas", "known_error": "In our tests on 40 insulators, half of 110 measured Raman lines were met within 1.4%, and nine in ten within 7%; the line of largest area was the one that is measured strongest in 8 of 10 crystals (whose spectra we took from memory), and no efficiency was set against a measured one."}, "notes": ["Strongest means of largest area. Widths aren't calculated, and a narrow line may stand taller.", "Only a few kinds of bond are examined in naming a mode's motion, so it may also stretch others.", "Stability away from Γ wasn't calculated.", "The remaining notes are on the crystal's structure and ground state.", "The gap in r²SCAN is typically 20 to 30% too narrow, by our tests."], "caution": "Some of these results are doubtful; see the notes after them.", "values": {"lines_allowed_by_symmetry": 105, "strongest_line_cm-1": 706, "strongest_line_percent_of_area": 25, "strongest_line_efficiency_1e-9_per_cm_per_sr": 39, "total_efficiency_1e-9_per_cm_per_sr": 160, "lines": [{"frequency_cm-1": 81, "symmetry": "A″", "area_percent_of_strongest": "<1", "kinetic_energy_and_motion": "O 56%, Ca 29%"}, {"frequency_cm-1": 84, "symmetry": "A′", "area_percent_of_strongest": "<1", "kinetic_energy_and_motion": "O 61%, P 20%, Ca 19%"}, {"frequency_cm-1": 103, "symmetry": "A″", "area_percent_of_strongest": "<1", "kinetic_energy_and_motion": "O 58%, P 24%, Ca 17%"}, {"frequency_cm-1": 103, "symmetry": "A′", "area_percent_of_strongest": 1, "kinetic_energy_and_motion": "O 60%, Ca 27%"}, {"frequency_cm-1": 110, "symmetry": "A′", "area_percent_of_strongest": 2, "kinetic_energy_and_motion": "O 56%, P 30%"}, {"frequency_cm-1": 115, "symmetry": "A″", "area_percent_of_strongest": 2, "kinetic_energy_and_motion": "O 60%, P 27%"}, {"frequency_cm-1": 119, "symmetry": "A″", "area_percent_of_strongest": "<1", "kinetic_energy_and_motion": "O 62%, P 36%"}, {"frequency_cm-1": 124, "symmetry": "A″", "area_percent_of_strongest": "<1", "kinetic_energy_and_motion": "O 66%, P 24%"}, {"frequency_cm-1": 130, "symmetry": "A′", "area_percent_of_strongest": 1, "kinetic_energy_and_motion": "O 57%, Ca 25%, P 18%"}, {"frequency_cm-1": 133, "symmetry": "A′", "area_percent_of_strongest": 2, "kinetic_energy_and_motion": "O 66%, P 21%"}, {"frequency_cm-1": 147, "symmetry": "A′", "area_percent_of_strongest": 2, "kinetic_energy_and_motion": "O 62%, Ca 22%, P 16%"}, {"frequency_cm-1": 153, "symmetry": "A′", "area_percent_of_strongest": 4, "kinetic_energy_and_motion": "O 68%, P 21%"}, {"frequency_cm-1": 155, "symmetry": "A″", "area_percent_of_strongest": 2, "kinetic_energy_and_motion": "O 54%, Ca 31%, P 15%"}, {"frequency_cm-1": 156, "symmetry": "A″", "area_percent_of_strongest": 3, "kinetic_energy_and_motion": "O 68%, P 19%"}, {"frequency_cm-1": 158, "symmetry": "A′", "area_percent_of_strongest": "<1", "kinetic_energy_and_motion": "Ca 56%, O 34%"}, {"frequency_cm-1": 164, "symmetry": "A″", "area_percent_of_strongest": 2, "kinetic_energy_and_motion": "Ca 53%, O 37%"}, {"frequency_cm-1": 180, "symmetry": "A″", "area_percent_of_strongest": 1, "kinetic_energy_and_motion": "O 71%, Ca 18%"}, {"frequency_cm-1": 186, "symmetry": "A′", "area_percent_of_strongest": "<1", "kinetic_energy_and_motion": "Ca 60%, O 33%"}, {"frequency_cm-1": 192, "symmetry": "A′", "area_percent_of_strongest": "<1", "kinetic_energy_and_motion": "O 63%, Ca 28%"}, {"frequency_cm-1": 194, "symmetry": "A″", "area_percent_of_strongest": "<1", "kinetic_energy_and_motion": "Ca 53%, O 37%"}, {"frequency_cm-1": 200, "symmetry": "A″", "area_percent_of_strongest": "<1", "kinetic_energy_and_motion": "O 51%, Ca 42%"}, {"frequency_cm-1": 201, "symmetry": "A″", "area_percent_of_strongest": "<1", "kinetic_energy_and_motion": "O 59%, Ca 31%"}, {"frequency_cm-1": 206, "symmetry": "A′", "area_percent_of_strongest": 2, "kinetic_energy_and_motion": "O 76%, Ca 18%"}, {"frequency_cm-1": 208, "symmetry": "A′", "area_percent_of_strongest": 3, "kinetic_energy_and_motion": "O 68%, Ca 17%"}, {"frequency_cm-1": 210, "symmetry": "A″", "area_percent_of_strongest": "<1", "kinetic_energy_and_motion": "O 66%, Ca 25%"}, {"frequency_cm-1": 226, "symmetry": "A″", "area_percent_of_strongest": "<1", "kinetic_energy_and_motion": "O 64%, P 23%"}, {"frequency_cm-1": 228, "symmetry": "A′", "area_percent_of_strongest": 2, "kinetic_energy_and_motion": "O 51%, Ca 35%"}, {"frequency_cm-1": 237, "symmetry": "A′", "area_percent_of_strongest": 5, "kinetic_energy_and_motion": "O 58%, Ca 25%, P 17%"}, {"frequency_cm-1": 245, "symmetry": "A″", "area_percent_of_strongest": "<1", "kinetic_energy_and_motion": "O 70%, Ca 18%"}, {"frequency_cm-1": 247, "symmetry": "A′", "area_percent_of_strongest": 1, "kinetic_energy_and_motion": "O 55%, Ca 40%"}, {"frequency_cm-1": 249, "symmetry": "A″", "area_percent_of_strongest": 1, "kinetic_energy_and_motion": "O 64%, Ca 27%"}, {"frequency_cm-1": 256, "symmetry": "A″", "area_percent_of_strongest": "<1", "kinetic_energy_and_motion": "Ca 64%, O 34%"}, {"frequency_cm-1": 264, "symmetry": "A′", "area_percent_of_strongest": "<1", "kinetic_energy_and_motion": "O 55%, Ca 43%"}, {"frequency_cm-1": 274, "symmetry": "A′", "area_percent_of_strongest": 1, "kinetic_energy_and_motion": "Ca 67%, O 31%"}, {"frequency_cm-1": 276, "symmetry": "A″", "area_percent_of_strongest": 3, "kinetic_energy_and_motion": "O 76%, Ca 17%"}, {"frequency_cm-1": 276, "symmetry": "A′", "area_percent_of_strongest": 5, "kinetic_energy_and_motion": "O 93%"}, {"frequency_cm-1": 283, "symmetry": "A″", "area_percent_of_strongest": 2, "kinetic_energy_and_motion": "Ca 53%, O 42%"}, {"frequency_cm-1": 292, "symmetry": "A′", "area_percent_of_strongest": 8, "kinetic_energy_and_motion": "O 75%"}, {"frequency_cm-1": 301, "symmetry": "A″", "area_percent_of_strongest": 2, "kinetic_energy_and_motion": "O 66%, Ca 21%"}, {"frequency_cm-1": 318, "symmetry": "A′", "area_percent_of_strongest": 11, "kinetic_energy_and_motion": "O 93%"}, {"frequency_cm-1": 321, "symmetry": "A″", "area_percent_of_strongest": 4, "kinetic_energy_and_motion": "O 91%"}, {"frequency_cm-1": 334, "symmetry": "A″", "area_percent_of_strongest": 6, "kinetic_energy_and_motion": "O 87%"}, {"frequency_cm-1": 336, "symmetry": "A′", "area_percent_of_strongest": 2, "kinetic_energy_and_motion": "O 85%"}, {"frequency_cm-1": 336, "symmetry": "A″", "area_percent_of_strongest": "<1", "kinetic_energy_and_motion": "O 87%"}, {"frequency_cm-1": 349, "symmetry": "A′", "area_percent_of_strongest": 3, "kinetic_energy_and_motion": "O 86%"}, {"frequency_cm-1": 361, "symmetry": "A″", "area_percent_of_strongest": 2, "kinetic_energy_and_motion": "O 85%"}, {"frequency_cm-1": 369, "symmetry": "A′", "area_percent_of_strongest": 4, "kinetic_energy_and_motion": "O 82%, P 16%"}, {"frequency_cm-1": 386, "symmetry": "A″", "area_percent_of_strongest": 4, "kinetic_energy_and_motion": "O 77%, P 20%"}, {"frequency_cm-1": 388, "symmetry": "A′", "area_percent_of_strongest": 6, "kinetic_energy_and_motion": "O 79%, P 19%"}, {"frequency_cm-1": 396, "symmetry": "A″", "area_percent_of_strongest": 5, "kinetic_energy_and_motion": "O 83%, P 15%"}, {"frequency_cm-1": 396, "symmetry": "A′", "area_percent_of_strongest": 3, "kinetic_energy_and_motion": "O 76%, P 22%"}, {"frequency_cm-1": 416, "symmetry": "A″", "area_percent_of_strongest": 2, "kinetic_energy_and_motion": "O 87%"}, {"frequency_cm-1": 416, "symmetry": "A′", "area_percent_of_strongest": 4, "kinetic_energy_and_motion": "O 92%"}, {"frequency_cm-1": 432, "symmetry": "A″", "area_percent_of_strongest": 2, "kinetic_energy_and_motion": "O 65%, P 34%"}, {"frequency_cm-1": 440, "symmetry": "A′", "area_percent_of_strongest": 6, "kinetic_energy_and_motion": "O 68%, P 29%"}, {"frequency_cm-1": 455, "symmetry": "A′", "area_percent_of_strongest": 5, "kinetic_energy_and_motion": "O 85%"}, {"frequency_cm-1": 456, "symmetry": "A″", "area_percent_of_strongest": 3, "kinetic_energy_and_motion": "O 89%"}, {"frequency_cm-1": 483, "symmetry": "A′", "area_percent_of_strongest": 2, "kinetic_energy_and_motion": "O 66%, P 32%"}, {"frequency_cm-1": 486, "symmetry": "A″", "area_percent_of_strongest": 3, "kinetic_energy_and_motion": "O 68%, P 31%"}, {"frequency_cm-1": 498, "symmetry": "A″", "area_percent_of_strongest": "<1", "kinetic_energy_and_motion": "O 81%, P 18%"}, {"frequency_cm-1": 498, "symmetry": "A′", "area_percent_of_strongest": 2, "kinetic_energy_and_motion": "O 81%, P 18%"}, {"frequency_cm-1": 508, "symmetry": "A′", "area_percent_of_strongest": 3, "kinetic_energy_and_motion": "O 65%, P 35%"}, {"frequency_cm-1": 521, "symmetry": "A′", "area_percent_of_strongest": 1, "kinetic_energy_and_motion": "O 70%, P 29%"}, {"frequency_cm-1": 522, "symmetry": "A″", "area_percent_of_strongest": "<1", "kinetic_energy_and_motion": "O 67%, P 31%"}, {"frequency_cm-1": 539, "symmetry": "A″", "area_percent_of_strongest": "<1", "kinetic_energy_and_motion": "O 74%, P 25%"}, {"frequency_cm-1": 544, "symmetry": "A′", "area_percent_of_strongest": 3, "kinetic_energy_and_motion": "O 74%, P 25%"}, {"frequency_cm-1": 561, "symmetry": "A′", "area_percent_of_strongest": "<1", "kinetic_energy_and_motion": "O 69%, P 31%"}, {"frequency_cm-1": 565, "symmetry": "A′", "area_percent_of_strongest": 3, "kinetic_energy_and_motion": "O 73%, P 27%"}, {"frequency_cm-1": 565, "symmetry": "A″", "area_percent_of_strongest": 3, "kinetic_energy_and_motion": "O 76%, P 23%"}, {"frequency_cm-1": 567, "symmetry": "A″", "area_percent_of_strongest": "<1", "kinetic_energy_and_motion": "O 73%, P 26%"}, {"frequency_cm-1": 571, "symmetry": "A″", "area_percent_of_strongest": "<1", "kinetic_energy_and_motion": "O 73%, P 27%"}, {"frequency_cm-1": 606, "symmetry": "A″", "area_percent_of_strongest": "<1", "kinetic_energy_and_motion": "O 69%, P 31%"}, {"frequency_cm-1": 613, "symmetry": "A′", "area_percent_of_strongest": "<1", "kinetic_energy_and_motion": "O 73%, P 26%"}, {"frequency_cm-1": 706, "symmetry": "A′", "area_percent_of_strongest": 100, "kinetic_energy_and_motion": "O 66%, P 34%"}, {"frequency_cm-1": 711, "symmetry": "A″", "area_percent_of_strongest": "<1", "kinetic_energy_and_motion": "O 65%, P 35%"}, {"frequency_cm-1": 732, "symmetry": "A′", "area_percent_of_strongest": "<1", "kinetic_energy_and_motion": "O 53%, P 47%"}, {"frequency_cm-1": 734, "symmetry": "A″", "area_percent_of_strongest": "<1", "kinetic_energy_and_motion": "O 53%, P 47%"}, {"frequency_cm-1": 751, "symmetry": "A′", "area_percent_of_strongest": 2, "kinetic_energy_and_motion": "O 54%, P 46%"}, {"frequency_cm-1": 756, "symmetry": "A″", "area_percent_of_strongest": "<1", "kinetic_energy_and_motion": "O 55%, P 45%"}, {"frequency_cm-1": 800, "symmetry": "A″", "area_percent_of_strongest": "<1", "kinetic_energy_and_motion": "P 62%, O 38%; stretches P–O"}, {"frequency_cm-1": 811, "symmetry": "A′", "area_percent_of_strongest": 1, "kinetic_energy_and_motion": "P 62%, O 38%; stretches P–O"}, {"frequency_cm-1": 885, "symmetry": "A″", "area_percent_of_strongest": "<1", "kinetic_energy_and_motion": "O 83%, P 17%; stretches P–O"}, {"frequency_cm-1": 885, "symmetry": "A′", "area_percent_of_strongest": "<1", "kinetic_energy_and_motion": "O 83%, P 17%; stretches P–O"}, {"frequency_cm-1": 979, "symmetry": "A′", "area_percent_of_strongest": 1, "kinetic_energy_and_motion": "O 80%, P 19%; stretches P–O"}, {"frequency_cm-1": 994, "symmetry": "A″", "area_percent_of_strongest": 1, "kinetic_energy_and_motion": "O 80%, P 20%; stretches P–O"}, {"frequency_cm-1": 998, "symmetry": "A′", "area_percent_of_strongest": 1, "kinetic_energy_and_motion": "O 80%, P 20%; stretches P–O"}, {"frequency_cm-1": 1030, "symmetry": "A″", "area_percent_of_strongest": 3, "kinetic_energy_and_motion": "O 77%, P 23%; stretches P–O"}, {"frequency_cm-1": 1038, "symmetry": "A′", "area_percent_of_strongest": 4, "kinetic_energy_and_motion": "O 93%; stretches P–O"}, {"frequency_cm-1": 1043, "symmetry": "A″", "area_percent_of_strongest": 1, "kinetic_energy_and_motion": "O 95%; stretches P–O"}, {"frequency_cm-1": 1060, "symmetry": "A′", "area_percent_of_strongest": 5, "kinetic_energy_and_motion": "O 74%, P 26%; stretches P–O"}, {"frequency_cm-1": 1068, "symmetry": "A″", "area_percent_of_strongest": "<1", "kinetic_energy_and_motion": "O 71%, P 29%; stretches P–O"}, {"frequency_cm-1": 1094, "symmetry": "A′", "area_percent_of_strongest": 6, "kinetic_energy_and_motion": "O 76%, P 24%; stretches P–O"}, {"frequency_cm-1": 1097, "symmetry": "A″", "area_percent_of_strongest": "<1", "kinetic_energy_and_motion": "O 75%, P 25%; stretches P–O"}, {"frequency_cm-1": 1116, "symmetry": "A″", "area_percent_of_strongest": 2, "kinetic_energy_and_motion": "O 77%, P 23%; stretches P–O"}, {"frequency_cm-1": 1117, "symmetry": "A′", "area_percent_of_strongest": 2, "kinetic_energy_and_motion": "O 77%, P 23%; stretches P–O"}, {"frequency_cm-1": 1163, "symmetry": "A″", "area_percent_of_strongest": "<1", "kinetic_energy_and_motion": "O 68%, P 32%; stretches P–O"}, {"frequency_cm-1": 1170, "symmetry": "A′", "area_percent_of_strongest": 88, "kinetic_energy_and_motion": "O 70%, P 30%; stretches P–O"}, {"frequency_cm-1": 1198, "symmetry": "A′", "area_percent_of_strongest": 2, "kinetic_energy_and_motion": "O 55%, P 45%; stretches P–O"}, {"frequency_cm-1": 1202, "symmetry": "A″", "area_percent_of_strongest": 8, "kinetic_energy_and_motion": "O 55%, P 45%; stretches P–O"}, {"frequency_cm-1": 1230, "symmetry": "A′", "area_percent_of_strongest": 1, "kinetic_energy_and_motion": "O 55%, P 45%; stretches P–O"}, {"frequency_cm-1": 1269, "symmetry": "A′", "area_percent_of_strongest": 5, "kinetic_energy_and_motion": "O 55%, P 45%; stretches P–O"}, {"frequency_cm-1": 1270, "symmetry": "A″", "area_percent_of_strongest": 4, "kinetic_energy_and_motion": "O 55%, P 45%; stretches P–O"}, {"frequency_cm-1": 1283, "symmetry": "A″", "area_percent_of_strongest": 3, "kinetic_energy_and_motion": "O 55%, P 45%; stretches P–O"}, {"frequency_cm-1": 1287, "symmetry": "A′", "area_percent_of_strongest": "<1", "kinetic_energy_and_motion": "O 54%, P 46%; stretches P–O"}, {"frequency_cm-1": 1291, "symmetry": "A″", "area_percent_of_strongest": "<1", "kinetic_energy_and_motion": "O 55%, P 45%; stretches P–O"}], "optical_modes_by_where_symmetry_allows_them": {"Raman and infrared": "52A′ + 53A″"}, "mean_electronic_permittivity": 2.5}, "structure": {"cell": {"a": 9.571, "b": 9.497, "c": 10.398, "beta": 93.37}, "sites": [["Ca", "4a", 0, 0.008, 0], ["Ca", "4a", 0.1739, 0.3197, 0.4835], ["P", "4a", 0.1836, 0.3122, 0.9131], ["P", "4a", 0.3776, 0.0138, 0.5965], ["P", "4a", 0.4126, 0.2676, 0.7495], ["P", "4a", 0.4378, 0.2337, 0.2435], ["O", "4a", 0.0275, 0.1778, 0.3404], ["O", "4a", 0.0656, 0.3578, 0.8064], ["O", "4a", 0.1259, 0.215, 0.0074], ["O", "4a", 0.2446, 0.0808, 0.5447], ["O", "4a", 0.26, 0.4433, 0.9535], ["O", "4a", 0.2839, 0.2179, 0.8285], ["O", "4a", 0.3368, 0.1081, 0.1954], ["O", "4a", 0.3612, 0.3631, 0.6422], ["O", "4a", 0.3682, 0.3155, 0.3442], ["O", "4a", 0.4607, 0.1214, 0.6945], ["O", "4a", 0.4809, 0.0404, 0.0087], ["O", "4a", 0.4937, 0.311, 0.1324]], "relaxed_in": "r²SCAN", "starting_structure": "a measured one from the Crystallography Open Database"}, "ground_state": {"method": "r²SCAN", "program": "dft", "energy_above_hull_meV_per_atom": 0, "magnetic_order": "none"}, "notes_on_the_results": {"notes": ["The line at 1170 cm⁻¹ is 88% as strong as the strongest, so a small error could make them change places.", "In the vibration at 706 cm⁻¹, with the largest move of an atom taken as 0.1 Å, the first-order changes of length include +0.01 to +0.08 Å for P–O (1.48 to 1.62 Å long, and changing most at 1.59) and −0.05 to 0.00 Å for Ca–O (2.30 to 2.69 Å long, and changing most at 2.40).", "For the three strongest lines, the sites with at least 15% of the kinetic energy are: O6 (17%) in the A′ line at 706 cm⁻¹; none in the A′ line at 1170 cm⁻¹; O4 (28%) and O3 (17%) in the A′ line at 318 cm⁻¹. An element's sites are numbered in the structure's order.", "Polar modes are given at their transverse frequencies, with only the Raman area that is scattered within about 15 cm⁻¹ of those. Their longitudinal and oblique waves scatter at other frequencies, up to 1330 cm⁻¹, and are left out of the lines, the total and the shares."]}, "run_times": {"this_property": ["r²SCAN DFPT Γ-point phonons, permittivity and Born charges with their ground state (36 atoms, 24 k-points, further k-points of its own for the field's response): 7 s on one H100 GPU.", "r²SCAN DFPT Raman tensors and χ⁽²⁾ with their ground state (36 atoms, 18 k-points, further k-points of its own for the field's response): 3.4 min on 16 vCPUs (Intel Xeon).", "Together these used 55 vCPU-minutes and 7 s of an H100."]}}